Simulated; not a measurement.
{"formula": "Y6IrCu5", "space_group": "Cmmm", "property": "Mössbauer parameters", "of": {"nucleus": "193Ir"}, "method": {"name": "r²SCAN", "program": "dft", "known_error": "These runs use's own PAW data, which differ from the ground state's."}, "notes": ["Spin–orbit coupling is left out, which can move the gradients at and beside Ir. In our tests it moved some heavy elements' by next to nothing, and Bi's in Bi₂Se₃ by over half."], "structure": {"cell": {"a": 4.88, "b": 14.674, "c": 6.914}, "sites": [["Y", "4k", 0, 0, 0.2445], ["Y", "8n", 0, 0.3357, 0.2479], ["Ir", "2b", 0.5, 0, 0], ["Cu", "2c", 0.5, 0, 0.5], ["Cu", "4i", 0, 0.1706, 0], ["Cu", "4j", 0, 0.1635, 0.5]], "relaxed_in": "r²SCAN", "starting_structure": "a calculated one from the Alexandria database"}, "values": {"sites": {"Ir": {"isomer_shift_mm_per_s": 2.08, "quadrupole_splitting_mm_per_s": -0.37, "Vzz_1e21_V_per_m2": -2.35, "asymmetry": 0.27, "Vzz_axis": "along b"}}}, "ground_state": {"method": "r²SCAN", "program": "dft", "energy_above_hull_meV_per_atom": 21, "magnetic_order": "none"}, "notes_on_the_results": {"notes": ["The parameters are for atoms at rest. Velocities are for the γ ray of 73 keV. The splitting has the sign of eQVzz, for the ground level's tabulated quadrupole moment Q of +751 mb (Stone, IAEA, INDC(NDS)-0833, 2021).", "At Ir, a coarser mesh of k-points changes the quadrupole splitting by 0.02 mm/s.", "By Löwdin's projections in the DFT code, Ir's d orbitals hold 8.16 electrons, and dxy + dx²−y² − (dxz + dyz)/2 − dz² is +0.02, with z along the axis of Vzz. These counts move charge from anions to cations, so they compare only between sites with like neighbours, and to about 0.03 electron. A positive imbalance makes Vzz more positive, but uneven p orbitals, which aren't counted, often outweigh it.", "The isomer shift is against Ir metal, from the density at the nucleus by a straight line that is fitted to the measured shifts of 7 sites. So few sites make the known error itself unsure, and five of them are complex ions, which we calculated in salts of our own choice."]}, "run_times": {"this_property": ["r²SCAN single point with electric field gradients (12 atoms, 756 k-points): 3.1 min on 4 vCPUs (Intel Xeon).", "r²SCAN single point with electric field gradients on a coarser k-mesh as a check (12 atoms, 360 k-points): 50 s on 4 vCPUs (Intel Xeon).", "r²SCAN single point (12 atoms, 360 k-points): 17 s on 16 vCPUs (AMD EPYC).", "Together these used 20 vCPU-minutes."]}}